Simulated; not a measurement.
{"title": "SiH₃* + H* → SiH₂* + H₂(g), at two neighbouring atoms of a step's edge (Si–SiH₃ and Si–H) on otherwise H-covered Si(001)-2×1 with unrebonded SB steps", "sort": "elimination from an adsorbed fragment", "process": "epitaxy on Si from the vapour, or its doping, pretreatment or contamination", "equation": "SiH₃* + H* → SiH₂* + H₂(g)", "surface": "H-covered Si(001)-2×1 with unrebonded SB steps: a strip of the top layer, three dimers long, that repeats every eight surface spacings. The steps cross its dimer rows, and each atom of their edges keeps a dangling bond. Each dangling bond bears H, except at the reacting site. The site is two neighbouring atoms of a step's edge (Si and Si), of which the first bears SiH₃ and the second H. In the equation, * marks a group on the surface.", "series": [{"series": "elimination from an adsorbed fragment, as the face changes (reaction: SiH₃* + H* → SiH₂* + H₂(g); crystal: Si; cover of the other sites: H)", "what_changes": "the face", "here": "(001)-2×1 with unrebonded SB steps, at two neighbouring atoms of a step's edge (Si–SiH₃ and Si–H)"}, {"series": "elimination from an adsorbed fragment, as the reaction changes (crystal: Si; face: (001)-2×1 with unrebonded SB steps; cover of the other sites: H; site: two neighbouring atoms of a step's edge)", "what_changes": "the reaction", "here": "SiH₃* + H* → SiH₂* + H₂(g), at two neighbouring atoms of a step's edge (Si–SiH₃ and Si–H)"}], "method": {"slab": "The slab has 7 atomic layers, and was built at the bulk's r²SCAN+rVV10 lattice constants. Its lowest two layers are held, as is the underside's ending of H. The top's reconstruction and cover were chosen, and weren't tested against others. For this record DFT relaxed all but the 128 held atoms of the slab's 307 (Si₂₀₅H₁₀₂), in a periodic cell of 15.37 by 30.75 Å at 90° (4.73 nm²) that is 25 Å high.", "dft": "Plane-wave PAW DFT in our DFT code, with a cutoff of 510 eV (around which the plane waves fade out), the single k-point (0.25, 0.25), Gaussian smearing of 0.02 eV and a dipole correction. Each gas is one molecule in a box, at the same cutoff. Structures were converged on r²SCAN+rVV10's own forces, to 0.03 eV/Å unless a doubt says otherwise, by our optimiser, in which a learned potential only chooses the next point. Each energy is then a single point with a search for lower electronic states, magnetic ones included. The values in HSE06-D3(BJ), rev-vdW-DF2 and RPBE are such single points on r²SCAN+rVV10's structures, and not those methods' own minima or saddles. RPBE has no dispersion term, so can put a state that dispersion binds, as it does a large adsorbed molecule, far too high.", "search": "Paths were searched with the potential PET-MAD (PET-MAD-S 1.6, learned from r²SCAN without spin), with D3(BJ) added. From 6 choices of reacting atoms it relaxed 95 poses with the bonds half made, tried to climb from 4 of them to saddles, and drove the bonds from 10 other starts, and found 11 paths, repeats included. The choices were of these sorts: the group's H leaves with the other site's H; the group's H leaves with the other site's H, and its Si atom bonds to that site. 2 of the lowest paths were then tried in DFT. The record gives one that runs downhill from the gas if there is one, and otherwise the lowest, preferring those without side reactions. Each saddle has a negative curvature in DFT, and was followed down on both sides. A lower path, or another reaction altogether, may exist.", "zero_point_terms": "They are harmonic, from the vibrations of 13 atoms at and around the reacting bonds, with all the others held. Each is for r²SCAN+rVV10's own states, and needn't suit a method whose value is between others."}, "known_errors": ["This sort of step hasn't been checked against measurements. Where 17 of our saddles' energies from the gas were set against experiments, mostly for small molecules on silicon and metals, r²SCAN+rVV10 was off by 0.38 eV on average (70% of their mean size), and too low in 16. On the same structures the error was 0.30 eV (55%) in rev-vdW-DF2, 0.28 eV (51%) in RPBE.", "In 94 random steps of this kind, a second search with two to four times the tries found a path more than 0.1 eV lower, or one with no barrier, in 6, where barriers averaged 1.0 eV. Six slower ones hadn't ended, and neither search can find a mechanism that wasn't among its routes.", "On our structures, mostly of non-metals, VASP's single points repeated 133 of r²SCAN+rVV10's barriers to 0.008 eV on average (1% of their mean size), and 159 reaction energies to 0.012 eV (1%). A finer k-mesh moved such values by under 0.01 eV on average (under 1%), and by 0.17 eV at most.", "Energies are electronic ones, extrapolated to no smearing, with no zero-point, thermal or entropy terms and no spin–orbit coupling. They hold for this slab and coverage, and the slab's size wasn't varied for this case."], "doubts": ["Some of these results are doubtful; see the notes after them."], "reacting_bonds": {"site_and_mechanism": "the group's H leaves with the other site's H", "bonds_to_form": ["H305–H303"], "bonds_to_break": ["Si304–H305", "Si28–H303"]}, "outcome": "One saddle was found on the path.", "values": [{"quantity": "barrier", "definition": "The energy of the saddle less that of the surface before the step.", "eV": {"r²SCAN+rVV10": 2.59, "HSE06-D3(BJ)": 2.67, "rev-vdW-DF2": 2.38, "RPBE": 2.49}, "agreement": "The slab's 3 methods with dispersion span 0.29 eV, or 11% of r²SCAN+rVV10's value.", "zero_point_term_to_add_eV": {"r²SCAN+rVV10": -0.16}}, {"quantity": "reverse barrier, with further reactions", "definition": "The energy of the saddle less that of the path's end. It isn't that of the equation as written, since other bonds have changed too (in the path's end, H291–Si304 formed, and Si23–H291 parted).", "eV": {"r²SCAN+rVV10": 0.39, "HSE06-D3(BJ)": 0.49, "rev-vdW-DF2": 0.26, "RPBE": 0.52}, "agreement": "The slab's 3 methods with dispersion span 0.23 eV, or 59% of r²SCAN+rVV10's value.", "zero_point_term_to_add_eV": {"r²SCAN+rVV10": 0.02}}, {"quantity": "reaction energy, with further reactions", "definition": "The energy of the products apart less that of the surface before the step. It's negative where the step releases energy. The surface after was relaxed from this path's end, and may not be in its lowest form. It isn't that of the equation as written, since other bonds have changed too (in the surface after the step, H291–Si304 formed, and Si23–H291 parted).", "eV": {"r²SCAN+rVV10": 2.23, "HSE06-D3(BJ)": 2.24, "rev-vdW-DF2": 2.18, "RPBE": 1.96}, "agreement": "The slab's 3 methods with dispersion agree on the sign, and span 0.06 eV, or 3% of r²SCAN+rVV10's value. RPBE, without dispersion, has the same sign as r²SCAN+rVV10.", "zero_point_term_to_add_eV": {"r²SCAN+rVV10": -0.19}}, {"quantity": "reaction energy to the lowest product found", "definition": "The same equation's energy, to the lowest product of a separate search over sites and conformers, which a learned potential proposed and DFT relaxed. No path to that product was calculated. This case's series take this value. Its route or site, before it relaxed: the group's H leaves with the other site's H, and its Si atom bonds to that site. In it Si28 is bonded to Si59, Si4, Si304 and Si60; Si304 is bonded to H307, H306, Si28 and Si27.", "eV": {"r²SCAN+rVV10": 1.14, "HSE06-D3(BJ)": 1.16, "rev-vdW-DF2": 1.03, "RPBE": 0.92}, "agreement": "The slab's 3 methods with dispersion agree on the sign, and span 0.13 eV, or 11% of r²SCAN+rVV10's value. RPBE, without dispersion, has the same sign as r²SCAN+rVV10."}, {"quantity": "reaction energy before anything leaves, with further reactions", "definition": "The energy of the path's end less that of the surface before the step. It isn't that of the equation as written, since other bonds have changed too (in the path's end, H291–Si304 formed, and Si23–H291 parted).", "eV": {"r²SCAN+rVV10": 2.19, "HSE06-D3(BJ)": 2.18, "rev-vdW-DF2": 2.12, "RPBE": 1.97}, "agreement": "The slab's 3 methods with dispersion agree on the sign, and span 0.07 eV, or 3% of r²SCAN+rVV10's value. RPBE, without dispersion, has the same sign as r²SCAN+rVV10.", "zero_point_term_to_add_eV": {"r²SCAN+rVV10": -0.18}}, {"quantity": "desorption energy of what leaves, with further reactions", "definition": "The energy of the products apart less that of the path's end. It includes the surface's relaxation afterwards, and no barrier to it was searched for. It isn't that of the equation as written, since other bonds have changed too (in the surface after the step, H291–Si304 formed, and Si23–H291 parted; in the path's end, H291–Si304 formed, and Si23–H291 parted).", "eV": {"r²SCAN+rVV10": 0.03, "HSE06-D3(BJ)": 0.06, "rev-vdW-DF2": 0.05, "RPBE": -0.01}, "agreement": "The slab's 3 methods with dispersion agree on the sign, and span 0.03 eV.", "zero_point_term_to_add_eV": {"r²SCAN+rVV10": -0.01}}], "rate_constants": {"about": "log₁₀ of rates in s⁻¹ over one saddle at one site, by harmonic transition-state theory. Each takes its method's energies, and r²SCAN+rVV10's quantum vibrations of the atoms that the zero-point terms cover, with those under 50 cm⁻¹ raised to that. The spread is that of the methods with dispersion. It isn't the whole error, since tunnelling, other paths, anharmonic motion and the other atoms' entropy are left out. None is given where a barrier is too low for the theory, or from a molecule that the method binds by under 3kT. They haven't been checked against measurements, and aren't rates of growth or etching.", "tables": [{"of": "From the surface before the step over the saddle.", "rates": [{"celsius": 400, "log10_per_second": {"r²SCAN+rVV10": -5.1, "HSE06-D3(BJ)": -5.7, "rev-vdW-DF2": -3.5, "RPBE": -4.3}, "spread_in_decades": 2.2}, {"celsius": 600, "log10_per_second": {"r²SCAN+rVV10": -0.7, "HSE06-D3(BJ)": -1.2, "rev-vdW-DF2": 0.4, "RPBE": -0.2}, "spread_in_decades": 1.6}, {"celsius": 800, "log10_per_second": {"r²SCAN+rVV10": 2.0, "HSE06-D3(BJ)": 1.6, "rev-vdW-DF2": 2.9, "RPBE": 2.4}, "spread_in_decades": 1.3}, {"celsius": 1000, "log10_per_second": {"r²SCAN+rVV10": 3.9, "HSE06-D3(BJ)": 3.5, "rev-vdW-DF2": 4.7, "RPBE": 4.2}, "spread_in_decades": 1.2}]}]}, "states": {"about": "All of these are r²SCAN+rVV10's, unless a key names another method. An atom's number is its place in the cell, and a bonded neighbour is any atom within about 1.3 times the sum of the covalent radii, which at a saddle can be a mere contact. Energies count from the surface before the step, with any arriving gas far away. An imaginary wavenumber is from DFT's curvature along a direction that the optimiser's model gave, so its size is a lower limit. Stiff vibrations are the harmonic ones above 1300 cm⁻¹, of the atoms around the reacting bonds alone. Bader's charges are left out where their basins were doubtful, and on a slab with covalent bonds between like atoms, where their signs can mislead. Löwdin's are on another scale, and are too positive by the electrons that their orbitals miss, as their mean shows. Atoms' moments are Hirshfeld's. A slab's gap and edges are those of the whole thin slab at its k-points, surface states and underside included, so they aren't the material's own. Those points omit Γ, so they can overstate even the slab's gap, and serve only to compare states. Where a molecule has no bound empty level, its LUMO is a state of its box. The dipole is the whole cell's, and is positive where its positive end is on top.", "in_order": [{"state": "the surface before the step", "is": "a minimum", "energy_eV": 0.0, "lengths_Å": {"H305–H303": 3.01, "Si304–H305": 1.48, "Si28–H303": 1.5}, "stiff_vibrations_per_cm": [2139, 2161, 2197, 2200, 2214, 2218], "bonded_neighbours_Å": {"Si28": "H303 1.50, Si59 2.34, Si4 2.36, Si60 2.37", "H303": "Si28 1.50", "Si304": "H307 1.48, H305 1.48, H306 1.49, Si27 2.35", "H305": "Si304 1.48"}, "loewdin_charges_e": {"Si28": 0.13, "H303": -0.05, "Si304": 0.4, "H305": -0.07, "mean of all atoms": 0.04}, "gap_eV": {"r²SCAN+rVV10": 1.97, "HSE06-D3(BJ)": 2.43}, "band_edges_from_the_vacuum_eV": {"r²SCAN+rVV10": {"highest_filled": -5.4, "lowest_empty": -3.43}, "HSE06-D3(BJ)": {"highest_filled": -5.66, "lowest_empty": -3.23}}, "dipole_e_Å": 0.42}, {"state": "the path's start", "is": "a minimum", "energy_eV": 0.01, "lengths_Å": {"H305–H303": 2.75, "Si304–H305": 1.48, "Si28–H303": 1.5}}, {"state": "the saddle", "is": "a saddle", "energy_eV": 2.59, "lengths_Å": {"H305–H303": 0.79, "Si304–H305": 2.25, "Si28–H303": 2.28}, "angles_deg": {"Si304–H305–H303": 137, "Si28–H303–H305": 154}, "imaginary_wavenumber_per_cm": 399, "stiff_vibrations_per_cm": [2156, 2166, 2195, 3382], "bonded_neighbours_Å": {"Si28": "Si59 2.33, Si4 2.34, Si60 2.36", "H303": "H305 0.79", "Si304": "H306 1.49, H307 1.49, H291 1.75, Si27 2.34", "H305": "H303 0.79"}, "loewdin_charges_e": {"Si28": -0.05, "H303": 0.03, "Si304": 0.37, "H305": -0.01, "mean of all atoms": 0.04}, "moments_muB": {"cell": 0.0, "Si28": 0.34, "Si304": -0.18, "Si23": -0.18}, "gap_eV": {"r²SCAN+rVV10": 0.63, "HSE06-D3(BJ)": 0.79}, "dipole_e_Å": 0.46, "other_bonds_since_the_reactants": "H291–Si304 formed"}, {"state": "the path's end", "is": "a minimum", "energy_eV": 2.19, "lengths_Å": {"H305–H303": 0.74, "Si304–H305": 5.54, "Si28–H303": 3.48}, "stiff_vibrations_per_cm": [2007, 2160, 2185, 2197, 4397], "bonded_neighbours_Å": {"Si28": "Si59 2.32, Si4 2.34, Si60 2.35", "H303": "H305 0.74", "Si304": "H307 1.49, H306 1.49, H291 1.50, Si27 2.34", "H305": "H303 0.74"}, "loewdin_charges_e": {"Si28": 0.01, "H303": 0.02, "Si304": 0.4, "H305": 0.05, "mean of all atoms": 0.04}, "moments_muB": {"cell": 0.0, "Si28": 0.57, "Si23": -0.52}, "gap_eV": {"r²SCAN+rVV10": 0.98, "HSE06-D3(BJ)": 1.3}, "dipole_e_Å": 0.44, "other_bonds_since_the_reactants": "H291–Si304 formed, and Si23–H291 parted"}, {"state": "the surface after the step", "is": "a minimum", "stiff_vibrations_per_cm": [2010, 2161, 2186, 2197], "bonded_neighbours_Å": {"Si28": "Si59 2.32, Si4 2.34, Si60 2.35", "Si304": "H307 1.49, H306 1.49, H291 1.50, Si27 2.34"}, "loewdin_charges_e": {"Si28": 0.01, "Si304": 0.4, "mean of all atoms": 0.04}, "moments_muB": {"cell": 0.0, "Si28": 0.58, "Si23": -0.52}, "gap_eV": {"r²SCAN+rVV10": 0.97, "HSE06-D3(BJ)": 1.28}, "band_edges_from_the_vacuum_eV": {"r²SCAN+rVV10": {"highest_filled": -4.88, "lowest_empty": -3.91}, "HSE06-D3(BJ)": {"highest_filled": -5.05, "lowest_empty": -3.76}}, "dipole_e_Å": 0.43, "other_bonds_since_the_reactants": "H291–Si304 formed, and Si23–H291 parted"}, {"state": "the leaving gas", "is": "a molecule of H₂", "lengths_Å": {"H305–H303": 0.74}, "stiff_vibrations_per_cm": [4431], "bonded_neighbours_Å": {"H303": "H305 0.74", "H305": "H303 0.74"}, "loewdin_charges_e": {"H303": 0.04, "H305": 0.04, "mean of all atoms": 0.04}, "homo_lumo_gap_eV": {"r²SCAN+rVV10": 10.91, "HSE06-D3(BJ)": 11.49}}]}, "structures": {"about": "Positions in Å of the reacting groups and the atoms that hold them, with the vacuum along +z. The slab is periodic in its plane, so two bonded atoms may be printed a cell apart. The minima and saddles are r²SCAN+rVV10's.", "the path's start": "Si4 10.81 15.42 15.00; Si27 7.77 13.52 13.82; Si28 11.47 13.50 13.78; Si59 9.61 13.39 12.36; Si60 13.45 13.49 12.50; H291 7.65 9.25 15.02; H303 11.46 12.29 14.67; Si304 8.03 12.03 15.62; H305 9.11 11.05 15.37; H306 8.44 12.86 16.79; H307 6.77 11.32 15.97", "the saddle": "Si4 10.81 15.38 15.01; Si27 7.75 13.46 13.79; Si28 11.45 13.49 13.79; Si59 9.62 13.39 12.36; Si60 13.44 13.47 12.51; H291 7.85 10.01 14.80; H303 10.35 11.77 14.80; Si304 7.52 11.66 15.28; H305 9.72 11.33 14.96; H306 8.10 11.89 16.63; H307 6.07 11.36 15.45", "the path's end": "Si4 10.81 15.41 15.00; Si27 7.75 13.51 13.79; Si28 11.46 13.54 13.74; Si59 9.60 13.37 12.36; Si60 13.46 13.47 12.50; H291 7.59 10.58 15.22; H303 13.30 12.16 16.36; Si304 7.76 12.02 15.59; H305 13.11 11.79 16.97; H306 9.05 12.17 16.31; H307 6.65 12.41 16.51"}, "notes_on_the_results": {"doubts": ["On this path the group's Si atom doesn't bond to the site that has lost its H. So the path's reaction energy, and any reverse barrier, are those of a form that lies well above the lowest product.", "By the path's end, H291–Si304 formed, and Si23–H291 parted too. The equation doesn't show that, and the energies include it."]}, "run_times": ["relaxations with the learned potential PET-MAD and D3(BJ) (307 atoms): 43 s on 8 vCPUs (AMD EPYC).", "search for the step's paths with the learned potential PET-MAD and D3(BJ) (307 atoms): 4,367 s on 16 vCPUs (Intel Xeon).", "r²SCAN+rVV10 relaxation in our DFT code, with the learned potential PET-MAD choosing the steps, 3 runs (305 to 307 atoms): 228 to 882 s each on 16 vCPUs (AMD EPYC, Intel Xeon).", "a run of our DFT code that needed more memory, 12 runs (305 to 307 atoms): 150 to 980 s each on 16 vCPUs (AMD EPYC, Intel Xeon).", "r²SCAN+rVV10 single point in our DFT code, with a search for lower electronic states, 7 runs (305 to 307 atoms): 182 to 891 s each on 32 vCPUs (AMD EPYC, Intel Xeon).", "r²SCAN+rVV10 search for saddles and their ends in our DFT code, with the learned potential PET-MAD choosing the steps (307 atoms): 8,417 s on 16 vCPUs (AMD EPYC).", "r²SCAN+rVV10 relaxation of a molecule in our DFT code, with the learned potential PET-MAD choosing the steps (2 atoms): 8 s on 8 vCPUs (AMD EPYC).", "r²SCAN+rVV10 single point of a molecule in our DFT code, with a search for lower electronic states (2 atoms): 29 s on 8 vCPUs (Intel Xeon).", "rev-vdW-DF2 single point of a molecule in our DFT code, with a search for lower electronic states (2 atoms): 15 s on 8 vCPUs (Intel Xeon).", "RPBE single point of a molecule in our DFT code, with a search for lower electronic states (2 atoms): 10 s on 8 vCPUs (Intel Xeon).", "HSE06-D3(BJ) single point of a molecule in our DFT code, with a search for lower electronic states (2 atoms): 17 s on 8 vCPUs (Intel Xeon).", "rev-vdW-DF2 single point in our DFT code, with a search for lower electronic states, 2 runs (305 to 307 atoms): 134 to 170 s each on 32 vCPUs (AMD EPYC).", "RPBE single point in our DFT code, with a search for lower electronic states, 2 runs (305 to 307 atoms): 256 to 270 s each on 16 vCPUs (AMD EPYC, Intel Xeon).", "HSE06-D3(BJ) single point in our DFT code, with a search for lower electronic states (307 atoms): 46 s on one H200.", "rev-vdW-DF2 single points on 3 structures in our DFT code, with a search for lower electronic states (307 atoms): 1,324 s on 32 vCPUs (AMD EPYC).", "RPBE single points on 3 structures in our DFT code, with a search for lower electronic states (307 atoms): 2,201 s on 16 vCPUs (AMD EPYC).", "HSE06-D3(BJ) single points on 3 structures in our DFT code, with a search for lower electronic states (307 atoms): 144 s on one H200.", "r²SCAN+rVV10 force constants by finite differences in our DFT code, 4 runs (305 to 307 atoms): 4,667 to 20,536 s each on 16 vCPUs (Intel Xeon).", "r²SCAN+rVV10 force constants by finite differences in our DFT code (2 atoms): 47 s on 8 vCPUs (Intel Xeon).", "search for the lowest product with the learned potential PET-MAD and D3(BJ) (307 atoms): 624 s on 16 vCPUs (AMD EPYC).", "HSE06-D3(BJ) single point in our DFT code, with a search for lower electronic states (305 atoms): 2,791 s on 32 vCPUs (Intel Xeon).", "a run of our DFT code that needed more memory (305 atoms): 2,781 s on 32 vCPUs (Intel Xeon).", "ωB97M-V single point in our DFT code, with a search for lower electronic states (305 atoms): 5,606 s on 60 vCPUs (Intel Xeon)."]}